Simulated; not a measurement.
{"series": "A film of polar (Pca2₁) Hf₀.₅Zr₀.₅O₂ (001), at the polar bulk's lattice, between RuAl(110) electrodes", "what_changes": "the film's thickness", "about": "These values are gathered from the members' own records, and the series may have further members that aren't given here. A pair of members is compared in the methods that have both. The methods disagree on it if two put it in opposite orders, each by more than any stated margin, and it's otherwise too close to tell if one is within that margin. Signs are counted likewise. A percentage is null where the mean size is within the margin. Agreement between methods doesn't show that they're right.", "quantities": [{"quantity": "the upward polarisation in the film's middle, as a share of the bulk's at the same strain, after relaxing from the upward state", "methods_and_checks": ["Each is a shorted, periodic stack at 0 K, relaxed in r²SCAN+rVV10 in VASP from one domain, with interfaces that the learned potential PET-MAD proposed. The other methods are single points on that structure. The electrodes are strained onto the film, by amounts and in cells that can differ between members. An alloy is one ordered arrangement. A stack with an electrode of pure Fe, Co or Ni has collinear spin, and any other has no spin, even if it's magnetic. The barriers' changes on switching also miss our mark. Eight are a mean of 0.7 eV (130%) from measured ones, which is worse than guessing no change. SrRuO₃'s screening length on BaTiO₃ is 2.1 and 3.4 times two measured ones. An electrode twice as thick moved two stacks' changes by 0.05 eV (14 and 10%). Faces of nearly the same energy can have very different barriers, and the search can miss a lower one. Between HfO₂, Hf₀.₅Zr₀.₅O₂ and ZrO₂ on one electrode, beyond the usual shift between those films, 30% of the barriers differed by over 0.25 eV (14% of their mean), and the worst by 2.5 eV, which can reverse the change on switching. So such a difference may come from the face that was found, and not from the film or electrode."], "members": [{"member": "4 cation planes", "note": "The film is reconstructed at the face that the polarisation points towards, which can move a barrier by several tenths of an eV. It has doubts on its thinness.", "r²SCAN+rVV10": 1.02}, {"member": "6 cation planes", "note": "The film is reconstructed at the face that the polarisation points towards, which can move a barrier by several tenths of an eV. It has doubts on its thinness.", "r²SCAN+rVV10": 1.0}, {"member": "8 cation planes", "note": "The film is reconstructed at the face that the polarisation points towards, which can move a barrier by several tenths of an eV.", "r²SCAN+rVV10": 1.0}, {"member": "10 cation planes", "note": "The film is reconstructed at the face that the polarisation points towards, which can move a barrier by several tenths of an eV.", "r²SCAN+rVV10": 1.0}]}, {"quantity": "the electron barrier at the top electrode, with the polarisation pointing towards it, with HSE06's band edges, in eV", "methods_and_checks": ["Each is a shorted, periodic stack at 0 K, relaxed in r²SCAN+rVV10 in VASP from one domain, with interfaces that the learned potential PET-MAD proposed. The other methods are single points on that structure. The electrodes are strained onto the film, by amounts and in cells that can differ between members. An alloy is one ordered arrangement. A stack with an electrode of pure Fe, Co or Ni has collinear spin, and any other has no spin, even if it's magnetic. A barrier is the distance from the Fermi level to the film's band edge, extrapolated to its outermost cations along the straight line of the electrostatic potential at its middle's atoms, whose slope is the field. In a polar (001) fluorite that line is fitted with a tail from each face, which falls to 31% a plane, so its field is the one that the middle would have without the faces' distortions. The values with HSE06's edges are r²SCAN+rVV10's, moved by HSE06's shift of the edge in the film's bulk, so for one bulk their changes are r²SCAN+rVV10's own. These ideal interfaces miss our marks against measured ones, which are rough, oxidised and full of defects. Our 52 barriers with HSE06's edges are a mean of 0.6 eV (28%) off, counting three that we couldn't calculate as wholly wrong, and their changes between electrodes 0.47 eV (94%), with 71% of signs right. In GaN the Fermi level always came out too near the valence band, by up to 1.2 eV. In our own tests, HSE06 in the whole stack differed from its edges alone by a mean of 0.15 eV, and by up to 0.7 (25%). An electrode twice as thick moved two stacks' barriers by up to 0.07 eV (3%), and Quantum ESPRESSO matched VASP's PBEsol barriers to a mean of 0.01 eV (under 1%). Faces of nearly the same energy can have very different barriers, and the search can miss a lower one. Between HfO₂, Hf₀.₅Zr₀.₅O₂ and ZrO₂ on one electrode, beyond the usual shift between those films, 30% of the barriers differed by over 0.25 eV (14% of their mean), and the worst by 2.5 eV, which can reverse the change on switching. So such a difference may come from the face that was found, and not from the film or electrode."], "members": [{"member": "8 cation planes", "note": "The film is reconstructed at the face that the polarisation points towards, which can move a barrier by several tenths of an eV.", "HSE06's edges on r²SCAN+rVV10's line-up": 2.1}, {"member": "10 cation planes", "note": "The film is reconstructed at the face that the polarisation points towards, which can move a barrier by several tenths of an eV.", "HSE06's edges on r²SCAN+rVV10's line-up": 2.11}]}, {"quantity": "the electron barrier at the top electrode, with the polarisation pointing towards it, in eV", "methods_and_checks": ["Each is a shorted, periodic stack at 0 K, relaxed in r²SCAN+rVV10 in VASP from one domain, with interfaces that the learned potential PET-MAD proposed. The other methods are single points on that structure. The electrodes are strained onto the film, by amounts and in cells that can differ between members. An alloy is one ordered arrangement. A stack with an electrode of pure Fe, Co or Ni has collinear spin, and any other has no spin, even if it's magnetic. A barrier is the distance from the Fermi level to the film's band edge, extrapolated to its outermost cations along the straight line of the electrostatic potential at its middle's atoms, whose slope is the field. In a polar (001) fluorite that line is fitted with a tail from each face, which falls to 31% a plane, so its field is the one that the middle would have without the faces' distortions. These ideal interfaces miss our marks against measured ones, which are rough, oxidised and full of defects. Our 52 barriers with HSE06's edges are a mean of 0.6 eV (28%) off, counting three that we couldn't calculate as wholly wrong, and their changes between electrodes 0.47 eV (94%), with 71% of signs right. In GaN the Fermi level always came out too near the valence band, by up to 1.2 eV. In our own tests, HSE06 in the whole stack differed from its edges alone by a mean of 0.15 eV, and by up to 0.7 (25%). An electrode twice as thick moved two stacks' barriers by up to 0.07 eV (3%), and Quantum ESPRESSO matched VASP's PBEsol barriers to a mean of 0.01 eV (under 1%). Faces of nearly the same energy can have very different barriers, and the search can miss a lower one. Between HfO₂, Hf₀.₅Zr₀.₅O₂ and ZrO₂ on one electrode, beyond the usual shift between those films, 30% of the barriers differed by over 0.25 eV (14% of their mean), and the worst by 2.5 eV, which can reverse the change on switching. So such a difference may come from the face that was found, and not from the film or electrode."], "members": [{"member": "8 cation planes", "note": "The film is reconstructed at the face that the polarisation points towards, which can move a barrier by several tenths of an eV.", "r²SCAN+rVV10": 1.68, "PBEsol": 1.44, "LDA": 1.38, "RPBE": 1.51, "TASK": 2.03}, {"member": "10 cation planes", "note": "The film is reconstructed at the face that the polarisation points towards, which can move a barrier by several tenths of an eV.", "r²SCAN+rVV10": 1.69, "PBEsol": 1.42, "LDA": 1.39, "RPBE": 1.51, "TASK": 2.04}], "agreement": {"margin": 0.05, "all methods": {"on_each_member's_sign": {"agree": 2, "disagree": 0}, "on_each_pair's_order": {"agree": 0, "disagree": 0, "too_close_to_tell": 1}}, "PBEsol against r²SCAN+rVV10": {"on_each_member's_sign": {"agree": 2, "disagree": 0}, "on_each_pair's_order": {"agree": 0, "disagree": 0, "too_close_to_tell": 1}, "mean_difference": -0.255, "mean_absolute_difference_as_percent_of_the_mean_size": 15.1, "mean_absolute_difference_in_changes_between_members_as_percent_of_their_mean_size": null}, "LDA against r²SCAN+rVV10": {"on_each_member's_sign": {"agree": 2, "disagree": 0}, "on_each_pair's_order": {"agree": 0, "disagree": 0, "too_close_to_tell": 1}, "mean_difference": -0.3, "mean_absolute_difference_as_percent_of_the_mean_size": 17.8, "mean_absolute_difference_in_changes_between_members_as_percent_of_their_mean_size": null}, "RPBE against r²SCAN+rVV10": {"on_each_member's_sign": {"agree": 2, "disagree": 0}, "on_each_pair's_order": {"agree": 0, "disagree": 0, "too_close_to_tell": 1}, "mean_difference": -0.175, "mean_absolute_difference_as_percent_of_the_mean_size": 10.4, "mean_absolute_difference_in_changes_between_members_as_percent_of_their_mean_size": null}, "TASK against r²SCAN+rVV10": {"on_each_member's_sign": {"agree": 2, "disagree": 0}, "on_each_pair's_order": {"agree": 0, "disagree": 0, "too_close_to_tell": 1}, "mean_difference": 0.35, "mean_absolute_difference_as_percent_of_the_mean_size": 20.8, "mean_absolute_difference_in_changes_between_members_as_percent_of_their_mean_size": null}}}, {"quantity": "the electron barrier at the top electrode, with the polarisation pointing away from it, with HSE06's band edges, in eV", "methods_and_checks": ["Each is a shorted, periodic stack at 0 K, relaxed in r²SCAN+rVV10 in VASP from one domain, with interfaces that the learned potential PET-MAD proposed. The other methods are single points on that structure. The electrodes are strained onto the film, by amounts and in cells that can differ between members. An alloy is one ordered arrangement. A stack with an electrode of pure Fe, Co or Ni has collinear spin, and any other has no spin, even if it's magnetic. A barrier is the distance from the Fermi level to the film's band edge, extrapolated to its outermost cations along the straight line of the electrostatic potential at its middle's atoms, whose slope is the field. In a polar (001) fluorite that line is fitted with a tail from each face, which falls to 31% a plane, so its field is the one that the middle would have without the faces' distortions. The values with HSE06's edges are r²SCAN+rVV10's, moved by HSE06's shift of the edge in the film's bulk, so for one bulk their changes are r²SCAN+rVV10's own. These ideal interfaces miss our marks against measured ones, which are rough, oxidised and full of defects. Our 52 barriers with HSE06's edges are a mean of 0.6 eV (28%) off, counting three that we couldn't calculate as wholly wrong, and their changes between electrodes 0.47 eV (94%), with 71% of signs right. In GaN the Fermi level always came out too near the valence band, by up to 1.2 eV. In our own tests, HSE06 in the whole stack differed from its edges alone by a mean of 0.15 eV, and by up to 0.7 (25%). An electrode twice as thick moved two stacks' barriers by up to 0.07 eV (3%), and Quantum ESPRESSO matched VASP's PBEsol barriers to a mean of 0.01 eV (under 1%). Faces of nearly the same energy can have very different barriers, and the search can miss a lower one. Between HfO₂, Hf₀.₅Zr₀.₅O₂ and ZrO₂ on one electrode, beyond the usual shift between those films, 30% of the barriers differed by over 0.25 eV (14% of their mean), and the worst by 2.5 eV, which can reverse the change on switching. So such a difference may come from the face that was found, and not from the film or electrode."], "members": [{"member": "8 cation planes", "note": "The film is reconstructed at the face that the polarisation points towards, which can move a barrier by several tenths of an eV.", "HSE06's edges on r²SCAN+rVV10's line-up": 2.06}, {"member": "10 cation planes", "note": "The film is reconstructed at the face that the polarisation points towards, which can move a barrier by several tenths of an eV.", "HSE06's edges on r²SCAN+rVV10's line-up": 2.07}]}, {"quantity": "the electron barrier at the top electrode, with the polarisation pointing away from it, in eV", "methods_and_checks": ["Each is a shorted, periodic stack at 0 K, relaxed in r²SCAN+rVV10 in VASP from one domain, with interfaces that the learned potential PET-MAD proposed. The other methods are single points on that structure. The electrodes are strained onto the film, by amounts and in cells that can differ between members. An alloy is one ordered arrangement. A stack with an electrode of pure Fe, Co or Ni has collinear spin, and any other has no spin, even if it's magnetic. A barrier is the distance from the Fermi level to the film's band edge, extrapolated to its outermost cations along the straight line of the electrostatic potential at its middle's atoms, whose slope is the field. In a polar (001) fluorite that line is fitted with a tail from each face, which falls to 31% a plane, so its field is the one that the middle would have without the faces' distortions. These ideal interfaces miss our marks against measured ones, which are rough, oxidised and full of defects. Our 52 barriers with HSE06's edges are a mean of 0.6 eV (28%) off, counting three that we couldn't calculate as wholly wrong, and their changes between electrodes 0.47 eV (94%), with 71% of signs right. In GaN the Fermi level always came out too near the valence band, by up to 1.2 eV. In our own tests, HSE06 in the whole stack differed from its edges alone by a mean of 0.15 eV, and by up to 0.7 (25%). An electrode twice as thick moved two stacks' barriers by up to 0.07 eV (3%), and Quantum ESPRESSO matched VASP's PBEsol barriers to a mean of 0.01 eV (under 1%). Faces of nearly the same energy can have very different barriers, and the search can miss a lower one. Between HfO₂, Hf₀.₅Zr₀.₅O₂ and ZrO₂ on one electrode, beyond the usual shift between those films, 30% of the barriers differed by over 0.25 eV (14% of their mean), and the worst by 2.5 eV, which can reverse the change on switching. So such a difference may come from the face that was found, and not from the film or electrode."], "members": [{"member": "8 cation planes", "note": "The film is reconstructed at the face that the polarisation points towards, which can move a barrier by several tenths of an eV.", "r²SCAN+rVV10": 1.64, "PBEsol": 1.39, "LDA": 1.33, "RPBE": 1.45, "TASK": 1.99}, {"member": "10 cation planes", "note": "The film is reconstructed at the face that the polarisation points towards, which can move a barrier by several tenths of an eV.", "r²SCAN+rVV10": 1.65, "PBEsol": 1.38, "LDA": 1.34, "RPBE": 1.45, "TASK": 1.99}], "agreement": {"margin": 0.05, "all methods": {"on_each_member's_sign": {"agree": 2, "disagree": 0}, "on_each_pair's_order": {"agree": 0, "disagree": 0, "too_close_to_tell": 1}}, "PBEsol against r²SCAN+rVV10": {"on_each_member's_sign": {"agree": 2, "disagree": 0}, "on_each_pair's_order": {"agree": 0, "disagree": 0, "too_close_to_tell": 1}, "mean_difference": -0.26, "mean_absolute_difference_as_percent_of_the_mean_size": 15.8, "mean_absolute_difference_in_changes_between_members_as_percent_of_their_mean_size": null}, "LDA against r²SCAN+rVV10": {"on_each_member's_sign": {"agree": 2, "disagree": 0}, "on_each_pair's_order": {"agree": 0, "disagree": 0, "too_close_to_tell": 1}, "mean_difference": -0.31, "mean_absolute_difference_as_percent_of_the_mean_size": 18.8, "mean_absolute_difference_in_changes_between_members_as_percent_of_their_mean_size": null}, "RPBE against r²SCAN+rVV10": {"on_each_member's_sign": {"agree": 2, "disagree": 0}, "on_each_pair's_order": {"agree": 0, "disagree": 0, "too_close_to_tell": 1}, "mean_difference": -0.195, "mean_absolute_difference_as_percent_of_the_mean_size": 11.9, "mean_absolute_difference_in_changes_between_members_as_percent_of_their_mean_size": null}, "TASK against r²SCAN+rVV10": {"on_each_member's_sign": {"agree": 2, "disagree": 0}, "on_each_pair's_order": {"agree": 0, "disagree": 0, "too_close_to_tell": 1}, "mean_difference": 0.345, "mean_absolute_difference_as_percent_of_the_mean_size": 21.0, "mean_absolute_difference_in_changes_between_members_as_percent_of_their_mean_size": null}}}, {"quantity": "the top electrode's electron barrier with the polarisation pointing away from it, less that with it pointing towards it, in eV", "methods_and_checks": ["Each is a shorted, periodic stack at 0 K, relaxed in r²SCAN+rVV10 in VASP from one domain, with interfaces that the learned potential PET-MAD proposed. The other methods are single points on that structure. The electrodes are strained onto the film, by amounts and in cells that can differ between members. An alloy is one ordered arrangement. A stack with an electrode of pure Fe, Co or Ni has collinear spin, and any other has no spin, even if it's magnetic. A barrier is the distance from the Fermi level to the film's band edge, extrapolated to its outermost cations along the straight line of the electrostatic potential at its middle's atoms, whose slope is the field. In a polar (001) fluorite that line is fitted with a tail from each face, which falls to 31% a plane, so its field is the one that the middle would have without the faces' distortions. A cubic electrode on a perovskite starts from one registry in both polarities, and otherwise each polarity has its own lowest interfaces. A change in their bonding can outweigh the imperfect screening, and reverse the sign. The barriers' changes on switching also miss our mark. Eight are a mean of 0.7 eV (130%) from measured ones, which is worse than guessing no change. SrRuO₃'s screening length on BaTiO₃ is 2.1 and 3.4 times two measured ones. An electrode twice as thick moved two stacks' changes by 0.05 eV (14 and 10%). Faces of nearly the same energy can have very different barriers, and the search can miss a lower one. Between HfO₂, Hf₀.₅Zr₀.₅O₂ and ZrO₂ on one electrode, beyond the usual shift between those films, 30% of the barriers differed by over 0.25 eV (14% of their mean), and the worst by 2.5 eV, which can reverse the change on switching. So such a difference may come from the face that was found, and not from the film or electrode."], "members": [{"member": "8 cation planes", "note": "The film is reconstructed at the face that the polarisation points towards, which can move a barrier by several tenths of an eV.", "r²SCAN+rVV10": -0.04, "PBEsol": -0.05, "LDA": -0.05, "RPBE": -0.06, "TASK": -0.04}, {"member": "10 cation planes", "note": "The film is reconstructed at the face that the polarisation points towards, which can move a barrier by several tenths of an eV.", "r²SCAN+rVV10": -0.04, "PBEsol": -0.04, "LDA": -0.05, "RPBE": -0.06, "TASK": -0.05}], "agreement": {"margin": 0.05, "all methods": {"on_each_member's_sign": {"agree": 0, "disagree": 0, "too_close_to_tell": 2}, "on_each_pair's_order": {"agree": 0, "disagree": 0, "too_close_to_tell": 1}}, "PBEsol against r²SCAN+rVV10": {"on_each_member's_sign": {"agree": 0, "disagree": 0, "too_close_to_tell": 2}, "on_each_pair's_order": {"agree": 0, "disagree": 0, "too_close_to_tell": 1}, "mean_difference": -0.005, "mean_absolute_difference_as_percent_of_the_mean_size": null, "mean_absolute_difference_in_changes_between_members_as_percent_of_their_mean_size": null}, "LDA against r²SCAN+rVV10": {"on_each_member's_sign": {"agree": 0, "disagree": 0, "too_close_to_tell": 2}, "on_each_pair's_order": {"agree": 0, "disagree": 0, "too_close_to_tell": 1}, "mean_difference": -0.01, "mean_absolute_difference_as_percent_of_the_mean_size": null, "mean_absolute_difference_in_changes_between_members_as_percent_of_their_mean_size": null}, "RPBE against r²SCAN+rVV10": {"on_each_member's_sign": {"agree": 0, "disagree": 0, "too_close_to_tell": 2}, "on_each_pair's_order": {"agree": 0, "disagree": 0, "too_close_to_tell": 1}, "mean_difference": -0.02, "mean_absolute_difference_as_percent_of_the_mean_size": null, "mean_absolute_difference_in_changes_between_members_as_percent_of_their_mean_size": null}, "TASK against r²SCAN+rVV10": {"on_each_member's_sign": {"agree": 0, "disagree": 0, "too_close_to_tell": 2}, "on_each_pair's_order": {"agree": 0, "disagree": 0, "too_close_to_tell": 1}, "mean_difference": -0.005, "mean_absolute_difference_as_percent_of_the_mean_size": null, "mean_absolute_difference_in_changes_between_members_as_percent_of_their_mean_size": null}}}, {"quantity": "the top electrode's effective screening length, in Å", "methods_and_checks": ["Each is a shorted, periodic stack at 0 K, relaxed in r²SCAN+rVV10 in VASP from one domain, with interfaces that the learned potential PET-MAD proposed. The other methods are single points on that structure. The electrodes are strained onto the film, by amounts and in cells that can differ between members. An alloy is one ordered arrangement. A stack with an electrode of pure Fe, Co or Ni has collinear spin, and any other has no spin, even if it's magnetic. A barrier is the distance from the Fermi level to the film's band edge, extrapolated to its outermost cations along the straight line of the electrostatic potential at its middle's atoms, whose slope is the field. In a polar (001) fluorite that line is fitted with a tail from each face, which falls to 31% a plane, so its field is the one that the middle would have without the faces' distortions. The effective screening length is ε₀ times the barrier's change on switching, over the displacement field's. A cubic electrode on a perovskite starts from one registry in both polarities, and otherwise each polarity has its own lowest interfaces. A change in their bonding can outweigh the imperfect screening, and reverse the sign. The barriers' changes on switching also miss our mark. Eight are a mean of 0.7 eV (130%) from measured ones, which is worse than guessing no change. SrRuO₃'s screening length on BaTiO₃ is 2.1 and 3.4 times two measured ones. An electrode twice as thick moved two stacks' changes by 0.05 eV (14 and 10%). Faces of nearly the same energy can have very different barriers, and the search can miss a lower one. Between HfO₂, Hf₀.₅Zr₀.₅O₂ and ZrO₂ on one electrode, beyond the usual shift between those films, 30% of the barriers differed by over 0.25 eV (14% of their mean), and the worst by 2.5 eV, which can reverse the change on switching. So such a difference may come from the face that was found, and not from the film or electrode."], "members": [{"member": "8 cation planes", "note": "The film is reconstructed at the face that the polarisation points towards, which can move a barrier by several tenths of an eV.", "r²SCAN+rVV10": -0.003}, {"member": "10 cation planes", "note": "The film is reconstructed at the face that the polarisation points towards, which can move a barrier by several tenths of an eV.", "r²SCAN+rVV10": -0.003}]}, {"quantity": "the field along the polarisation, in MV/cm", "methods_and_checks": ["Each is a shorted, periodic stack at 0 K, relaxed in r²SCAN+rVV10 in VASP from one domain, with interfaces that the learned potential PET-MAD proposed. The other methods are single points on that structure. The electrodes are strained onto the film, by amounts and in cells that can differ between members. An alloy is one ordered arrangement. A stack with an electrode of pure Fe, Co or Ni has collinear spin, and any other has no spin, even if it's magnetic. A barrier is the distance from the Fermi level to the film's band edge, extrapolated to its outermost cations along the straight line of the electrostatic potential at its middle's atoms, whose slope is the field. In a polar (001) fluorite that line is fitted with a tail from each face, which falls to 31% a plane, so its field is the one that the middle would have without the faces' distortions. A cubic electrode on a perovskite starts from one registry in both polarities, and otherwise each polarity has its own lowest interfaces. A change in their bonding can outweigh the imperfect screening, and reverse the sign. The barriers' changes on switching also miss our mark. Eight are a mean of 0.7 eV (130%) from measured ones, which is worse than guessing no change. SrRuO₃'s screening length on BaTiO₃ is 2.1 and 3.4 times two measured ones. An electrode twice as thick moved two stacks' changes by 0.05 eV (14 and 10%). Faces of nearly the same energy can have very different barriers, and the search can miss a lower one. Between HfO₂, Hf₀.₅Zr₀.₅O₂ and ZrO₂ on one electrode, beyond the usual shift between those films, 30% of the barriers differed by over 0.25 eV (14% of their mean), and the worst by 2.5 eV, which can reverse the change on switching. So such a difference may come from the face that was found, and not from the film or electrode."], "members": [{"member": "8 cation planes", "note": "The film is reconstructed at the face that the polarisation points towards, which can move a barrier by several tenths of an eV.", "r²SCAN+rVV10": 0.22, "PBEsol": 0.31, "LDA": 0.31, "RPBE": 0.36, "TASK": 0.25}, {"member": "10 cation planes", "note": "The film is reconstructed at the face that the polarisation points towards, which can move a barrier by several tenths of an eV.", "r²SCAN+rVV10": 0.17, "PBEsol": 0.17, "LDA": 0.2, "RPBE": 0.25, "TASK": 0.22}], "agreement": {"margin": 0.3, "all methods": {"on_each_member's_sign": {"agree": 0, "disagree": 0, "too_close_to_tell": 2}, "on_each_pair's_order": {"agree": 0, "disagree": 0, "too_close_to_tell": 1}}, "PBEsol against r²SCAN+rVV10": {"on_each_member's_sign": {"agree": 0, "disagree": 0, "too_close_to_tell": 2}, "on_each_pair's_order": {"agree": 0, "disagree": 0, "too_close_to_tell": 1}, "mean_difference": 0.045, "mean_absolute_difference_as_percent_of_the_mean_size": null, "mean_absolute_difference_in_changes_between_members_as_percent_of_their_mean_size": null}, "LDA against r²SCAN+rVV10": {"on_each_member's_sign": {"agree": 0, "disagree": 0, "too_close_to_tell": 2}, "on_each_pair's_order": {"agree": 0, "disagree": 0, "too_close_to_tell": 1}, "mean_difference": 0.06, "mean_absolute_difference_as_percent_of_the_mean_size": null, "mean_absolute_difference_in_changes_between_members_as_percent_of_their_mean_size": null}, "RPBE against r²SCAN+rVV10": {"on_each_member's_sign": {"agree": 0, "disagree": 0, "too_close_to_tell": 2}, "on_each_pair's_order": {"agree": 0, "disagree": 0, "too_close_to_tell": 1}, "mean_difference": 0.11, "mean_absolute_difference_as_percent_of_the_mean_size": null, "mean_absolute_difference_in_changes_between_members_as_percent_of_their_mean_size": null}, "TASK against r²SCAN+rVV10": {"on_each_member's_sign": {"agree": 0, "disagree": 0, "too_close_to_tell": 2}, "on_each_pair's_order": {"agree": 0, "disagree": 0, "too_close_to_tell": 1}, "mean_difference": 0.04, "mean_absolute_difference_as_percent_of_the_mean_size": null, "mean_absolute_difference_in_changes_between_members_as_percent_of_their_mean_size": null}}}]}